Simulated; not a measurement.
{"formula": "AcH(CN2)", "space_group": "P2_1/m", "property": "spin–orbit splittings at the band edges", "method": {"name": "r²SCAN with spin–orbit coupling", "program": "dft", "known_error": "In our tests on 11 semiconductors with no atom heavier than tellurium, r²SCAN's split-off energies were typically 5% under the measured ones (in Carrier and Wei, arXiv:cond-mat/0403409), while its gaps are usually too narrow, and its spin splittings have had only one test against measurement (Sakano et al., arXiv:1205.3005)."}, "notes": ["The bands, and so the gap, were made self-consistent with spin–orbit coupling, with no atom moved.", "The crystal has an inversion, which with time reversal keeps every level twofold, so no band's spins are split.", "Coordinates of k are in the reciprocal axes of the conventional cell.", "The remaining notes are on the crystal's structure and ground state.", "The gap in r²SCAN is typically 20 to 30% too narrow, by our tests."], "structure": {"cell": {"a": 5.515, "b": 4.065, "c": 6.645, "beta": 104}, "sites": [["Ac", "2e", 0.1858, 0.25, 0.2997], ["C", "2e", 0.3315, 0.25, 0.8055], ["N", "2e", 0.1572, 0.25, 0.8905], ["N", "2e", 0.4996, 0.25, 0.713], ["H", "2e", 0.857, 0.25, 0.4883]], "relaxed_in": "r²SCAN", "starting_structure": "a guess, made by putting other elements into another crystal's structure, and relaxing or resizing it with learned potentials"}, "values": {"r²SCAN_gap_without_the_coupling_eV": 3.9, "r²SCAN_gap_with_the_coupling_eV": 3.89, "valence_top_at": "near k = (0.37, 0, −0.57)", "conduction_bottom_at": "near k = (0.5, 0.18, 0)", "valence_spin_splitting_meV": 0, "valence_spin_splitting_coefficient_α_eV_Å": 0, "conduction_spin_splitting_meV": 0, "conduction_spin_splitting_coefficient_α_eV_Å": 0}, "ground_state": {"method": "r²SCAN", "program": "dft", "energy_above_hull_meV_per_atom": 0, "magnetic_order": "none"}, "notes_on_the_results": {"notes": ["Without the coupling, neither edge is a threefold level that lies clear of the other bands, so no split-off energy is given."]}, "run_times": {"this_property": ["r²SCAN+SOC single point with band energies (10 atoms, 60 k-points, with a search for the band edges over many further k-points): 2.6 min on 16 vCPUs (Intel Xeon)."]}}